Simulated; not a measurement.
{"formula": "TiSbS2", "space_group": "R-3m", "property": "Mössbauer parameters", "of": {"nucleus": "121Sb"}, "method": {"name": "r²SCAN", "program": "dft", "known_error": "In our tests its isomer shifts missed 16 measured ones by 0.5 mm/s on average, and its quadrupole couplings missed 83 measured ones of various elements, three of them Sb's, by 10% in the median."}, "notes": ["The parameters are for atoms at rest. Velocities are for the γ ray of 37.13 keV. The coupling is eQVzz, for the ground level's tabulated quadrupole moment Q of −543 mb (Stone, IAEA, INDC(NDS)-0833, 2021).", "The isomer shift is against InSb, from the density at the nucleus by a straight line that is fitted to the measured shifts of 16 sites. In our tests that line put InSb itself at +0.47 mm/s, and not at zero. How well it ranks similar crystals hasn't been tested.", "Spin–orbit coupling is left out, which can move the gradients at and beside Sb. In our tests it moved some heavy elements' by next to nothing, and Bi's in Bi₂Se₃ by over half."], "values": {"sites": {"Sb": {"isomer_shift_mm_per_s": -5.23, "quadrupole_coupling_mm_per_s": -11.31, "Vzz_1e21_V_per_m2": 25.8, "asymmetry": 0, "Vzz_axis": "along c (towards a neighbouring S)"}}}, "structure": {"cell": {"a": 3.398, "c": 25.157}, "sites": [["Ti", "3a", 0, 0, 0], ["Sb", "3b", 0, 0, 0.5], ["S", "6c", 0, 0, 0.3905]], "relaxed_in": "r²SCAN", "starting_structure": "a calculated one from the Alexandria database"}, "ground_state": {"method": "r²SCAN", "program": "dft", "energy_above_hull_meV_per_atom": 100, "magnetic_order": "none"}, "notes_on_the_results": {"notes": ["By Löwdin's projections, Sb's valence shell holds 1.90 s and 2.85 p electrons, of which the p orbital along the axis of Vzz holds 0.76 electrons, and the two across it 1.05 each on average. These counts move charge from anions to cations, so they compare only between sites with like neighbours, and to about 0.03 electron. In our tests such counts followed large changes of a gradient, but not always those of about 10%. In a few test crystals an s electron was worth about −19 mm/s of shift, and a p electron +1."]}, "run_times": {"this_property": ["r²SCAN single point with electric field gradients, 2 runs (4 atoms): 6 s (5,488 k-points) and 15 s (16,000 k-points) on 16 vCPUs (AMD EPYC).", "r²SCAN single point (4 atoms, 2,646 k-points): 19 s on 4 vCPUs (Intel Xeon).", "Together these used 6.9 vCPU-minutes."]}}